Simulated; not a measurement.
{"formula": "Na8Bi2Te", "space_group": "Immm", "property": "effective masses", "method": {"name": "r²SCAN+rVV10 without spin–orbit coupling or phonons, as the bare bands' conductivity masses, averaged over each edge's carriers at 300 K", "program": "The DFT code and BoltzTraP2 26.3.1", "known_error": "In our tests on two lead chalcogenides, of whose gaps spin–orbit coupling takes much, masses without it were about four times the measured ones or more."}, "notes": ["A carrier's mass is the harmonic mean over directions.", "The distance to the next band is the least at one k-point, among the states within 0.1 eV of the edge.", "Coordinates of k are in the reciprocal axes of the conventional cell.", "The remaining notes are on the crystal's structure and ground state.", "The ground state's two gaps alone don't show whether spin–orbit coupling has inverted the bands.", "Without spin–orbit coupling, the gap in r²SCAN+rVV10 of a compound of Pb, Bi or Po can be far wider than the real one, as it is in PbTe and Bi₂Te₃.", "With spin–orbit coupling a gap in r²SCAN+rVV10 is usually too narrow, unless the bands are inverted, so it needn't be nearer the real one than the gap without."], "caution": "Some of these results are doubtful; see the notes after them.", "values": {"electron_mass_mₑ": 0.094, "electron_masses_by_direction_mₑ": {"along a": 0.087, "along b": 0.087, "along c": 0.11}, "electron_density_of_states_mass_mₑ": 0.088, "effective_density_of_conduction_states_at_300_K_per_cm3": 6.5e+17, "conduction_bottom_at": "Γ", "distance_to_the_next_conduction_band_eV": 1.53, "hole_mass_mₑ": 0.56, "hole_masses_by_direction_mₑ": {"along a": 0.22, "along b": 1.4, "along c": 7.0}, "hole_density_of_states_mass_mₑ": 1.2, "effective_density_of_valence_states_at_300_K_per_cm3": 3.2e+19, "valence_top_at": "zone-boundary point k = (0, 0, 1)", "distance_to_the_next_valence_band_eV": 0.18}, "structure": {"cell": {"a": 5.331, "b": 7.349, "c": 16.029}, "sites": [["Na", "4g", 0, 0.276, 0], ["Na", "4i", 0, 0, 0.1848], ["Na", "8l", 0, 0.2354, 0.3488], ["Bi", "4j", 0.5, 0, 0.3222], ["Te", "2b", 0, 0.5, 0.5]], "relaxed_in": "r²SCAN+rVV10", "starting_structure": "a calculated one from the Alexandria database"}, "ground_state": {"method": "r²SCAN+rVV10", "program": "dft", "energy_above_hull_meV_per_atom": 17, "magnetic_order": "none"}, "notes_on_the_results": {"notes": ["Spin–orbit coupling, which is left out, takes much of HSE06's gap, so the real masses may be far from these, and even several times lighter.", "With spin–orbit coupling the valence top is at Γ, so the holes' masses may differ from these.", "With spin–orbit coupling HSE06 leaves little or no gap, so the real crystal may be a semimetal without these band edges."]}, "run_times": {"this_property": ["r²SCAN+rVV10 single point with band energies, 6 runs (11 atoms, 72 k-points): from 6 s (bands at 40 k-points) to 12 s (bands at 320 k-points) on 16 vCPUs (AMD EPYC), summing to 61 s.", "BoltzTraP2, band interpolation and Boltzmann transport (11 atoms, 4 bands, 648 irreducible k-points): 19 s on 4 vCPUs (AMD EPYC).", "Together these used 18 vCPU-minutes."]}}